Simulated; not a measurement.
{"step": "Mo((CH3)3CN)2(N(CH3)2)2* → Mo(CH3C(CH2)(CH3)N)((CH3)3CN)(N(CH3)2)2* + H*", "covered_by": "Si*, 26 in the cell, or 15.7 a nm²", "face": "tetragonal MoSi₂(112)", "about": "Part of a network of reactions for the thermal atomic layer deposition of MoSi2 on itself. The slab was cut from the crystal at rev-vdW-DF2's lattice (a = 3.215, c = 7.867 Å), and is 8.3 Å thick, with its lowest 57% of atoms held and Si outermost. In rev-vdW-DF2 it had the lowest surface energy of 19 endings of 9 low-index faces that aren't polar, each in its smallest cell, at chemical potentials midway between those of the film's equilibria with its two neighbouring solids. In rev-vdW-DF2's tests of this slab with Cl, CO and an adatom, a finer k-mesh than the energies' moved an energy of adsorption by up to 0.02 eV (1.8%), a wider cell (where the site was the same) by 0.03 eV (2.3%), and more held layers by 0.09 eV (7.4%), where the percentages are of those energies' mean size. Its outer atoms shift off their symmetric places, in patterns that lie within 0.02 eV a cell of one another. The film is taken to be this form of the crystal, though it may grow in another, or be amorphous.", "method": "Plane-wave PAW DFT in our DFT code. rev-vdW-DF2 made the structures and vibrations, from starts that learned potentials proposed, and r²SCAN+rVV10, optB88-vdW and RPBE are single points on those structures. optB88-vdW is close kin to rev-vdW-DF2, so their agreement shows little. RPBE has no dispersion, so it binds large fragments too weakly, to the slab and to each other. A star marks what is adsorbed. Energies are electronic, with no zero-point energy unless they say so. PET-MAD ran with D3 dispersion. The slab is Mo32Si80, with its lowest 64 atoms held, in a cell of 1.65 nm² by 32.5 Å, with a dipole correction. Its k-mesh is 2×2 shifted for structures and 2×2 shifted for energies, which are extrapolated from a Gaussian smearing of 0.2 eV. Each energy had a search for lower electronic states. rev-vdW-DF2's also tested for a magnet, and the other methods have spin only where it found one. In a bond or a structure the slab's atoms are marked (s) and the layer's (l), and z is from the slab's highest atom under the layer alone. Atoms count as bonded within 1.22 times the sum of their covalent radii plus 0.1 Å, and hollows of different stacking aren't told apart. Wavenumbers are with the slab held still, so by the reduced mass the stretch of a bond to one of its atoms is too low, by up to about half where that atom is much the lighter. The layer is held still too, so the stretch of a heavy atom's bond to one of its light atoms can be several times too low. The layer serves as the surface. Its atoms stay near their places in the lowest arrangement found in which all touch the slab, and none of the slab's moves by over about 1.8 Å. Each energy is taken against that layer alone. Whatever the equation names is added to the whole layer. Whether such a layer would form, or last at a process's temperature, isn't tested here. Each reactant and product is at its lowest found, in a cell of its own with the whole layer.", "the_layer_alone_in_rev-vdW-DF2": {"copies_by_their_bonds": {"Si to 1 Si": 10, "Si to 1 Mo and 2 Si": 4, "Si to 1 Mo and 3 Si": 4, "Si to 1 Mo and 4 Si": 2, "Si to 2 Si": 2, "Si to 1 Mo and 1 Si": 2, "Si to 4 Si": 1, "Si to 3 Si": 1}, "contacts_of_bonding_length_between_copies": {"Si–Si": 41}, "it_rebuilds_the_face": "It moves atoms of the slab by up to about 1.4 Å."}, "search": "The learned potential PET-MAD began 18 scans and 40 guesses with the bonds half made, and refined the lowest. DFT tried 1 of its lowest paths, and a lower one may exist. Moves between sites are taken to be faster than the step.", "known_errors": ["Against 15 barriers of small molecules on Ru, Rh, Ir and NiAl, derived from measurements (three are those of functionals that match molecular beams, one of them RPBE), the mean absolute error was 0.41 eV (46% of the mean size) in rev-vdW-DF2, 0.50 (55%) in r²SCAN+rVV10, 0.35 (39%) in optB88-vdW and 0.16 (18%) in RPBE. On average rev-vdW-DF2 put the 7 from the gas 0.56 eV (77%) too low, the 5 splittings on the surface 0.29 eV (31%) too low and the 3 recombinations 0.28 eV (22%) too high. In rev-vdW-DF2, 29 differences between them of over 0.2 eV (0.87 on average) were 58% off, and 86% had the right sign. So rev-vdW-DF2 missed our pass mark (0.2 eV and 25%, with differences under 50% off and 85% right in sign). RPBE met it. Trends between faces are barely tested. No measured case had a halogen, a precursor or a large ligand, or was on Mo or a silicide.", "In all 26 whole reactions that were checked against tabulated enthalpies (of metal halides, carbonyls and RuO₄), all four methods put the way from the gaseous precursor to the film too far uphill, by a mean 1.6 to 1.9 eV a molecule (47% to 57% of the mean size). Their spread doesn't show this error, and how it's shared among the steps is unknown.", "That check is of clean faces. Among spectators only two values were checked, water's binding among O on Ru and CO's barrier to burning among O on Rh (with 0.44 of a layer, against the measured 0.5), and the mean absolute error was 0.18 eV (20% of the mean size) in rev-vdW-DF2, 0.33 (37%) in r²SCAN+rVV10, 0.18 (21%) in optB88-vdW and 0.27 (30%) in RPBE. These are too few for a pass.", "A lower arrangement may exist. A fragment that is no step's reactant has seldom had such a start.", "Of 161 random states and tops on covered faces, a search twice as long from another seed found one lower by over 0.1 eV for 29 (18%), by 1.12 eV at most, and only a higher one for 25. It found one for 1 of the 2 that had none.", "In 14 random cases with no spin in the narrower cells, VASP's r²SCAN+rVV10 gave the saddles' heights over their two ends within 0.008 eV of this program's on average (1.0% of their mean size), and 0.04 eV at worst."], "outcome": "The top is a saddle that was converged on DFT's forces, with a negative curvature along its mode. DFT relaxations from its two sides gave the structures before and after it. Those could stop at 0.05 eV/Å, so either may be a shelf and no true minimum.", "top_above_the_reactants_eV": {"covered": {"rev-vdW-DF2": 2.08, "r²SCAN+rVV10": 2.27, "optB88-vdW": 2.2, "RPBE": 2.08, "range": "0.19 eV, 9% of their mean size (0.19 eV without RPBE)"}, "clean": {"rev-vdW-DF2": 1.89, "r²SCAN+rVV10": 1.89, "optB88-vdW": 2.03, "RPBE": 1.78}}, "top_above_the_free_molecule_eV": {"covered": {"rev-vdW-DF2": -0.69, "r²SCAN+rVV10": -1.07, "optB88-vdW": -1.18, "RPBE": 1.71, "range": "2.89 eV, 249% of their mean size (0.49 eV without RPBE)", "signs": "differ, but only by RPBE's"}, "clean": {"rev-vdW-DF2": -1.19, "r²SCAN+rVV10": -1.58, "optB88-vdW": -1.22, "RPBE": 1.72}}, "rise_of_the_top_from_the_clean_face_eV": {"rev-vdW-DF2": 0.49, "r²SCAN+rVV10": 0.51, "optB88-vdW": 0.04, "RPBE": -0.02, "range": "0.53 eV, 200% of their mean size (0.47 eV without RPBE)", "signs": "too near zero to tell"}, "rates": {"about": "By transition-state theory, at kT/h over the highest in free energy of the top and the two sides, with no tunnelling, diffusion or count of equivalent paths. Where two fragments meet, a constant is per site, and is to be multiplied by both coverages. The adsorbate's atoms vibrate harmonically on a rigid slab, with imaginary modes and those under 50 cm⁻¹ raised to that, which understates the entropy of what is loosely bound. They leave out the layer's own vibrations and the entropy of its arrangements. The products apart have no energy here, so no rise to them is counted.", "°C": [200, 300, 400], "forward": {"rev-vdW-DF2_zero_point_change_to_the_top_eV": -0.22, "rev-vdW-DF2_prefactor_over_the_top_at_300_°C_per_s": "9.6e+12", "log10_rate_constant_per_s": {"rev-vdW-DF2": [-6.9, -3.4, -0.9], "r²SCAN+rVV10": [-9.0, -5.1, -2.3], "optB88-vdW": [-8.1, -4.4, -1.7], "RPBE": [-6.9, -3.4, -0.9], "range": [2.1, 1.7, 1.4], "range_without_RPBE": [2.1, 1.7, 1.4]}}, "from_the_gas": {"about": "Of an ideal gas that is trapped at every collision, and then either leaves or takes this step, on 15 sites a nm².", "collisions_per_site_and_s_at_10_Pa": [4500.0, 4100.0, 3700.0], "log10_chance_per_collision": {"rev-vdW-DF2": [-0.3, -1.5, -2.4], "r²SCAN+rVV10": [0.0, 0.0, -0.2], "optB88-vdW": [0.0, 0.0, 0.0], "RPBE": [-25.6, -22.6, -20.4], "range": [25.6, 22.6, 20.4], "range_without_RPBE": [0.3, 1.5, 2.4]}}}, "in_rev-vdW-DF2": {"apart": {"Mo((CH3)3CN)2(N(CH3)2)2*": "Mo to 2 Si; N to 1 Si (×2)"}, "along_the_path": {"before": {"eV_against_the_top_on_the_structures_mesh": -1.86, "parting_C25–H28_Å": 1.1, "bonded": "Mo to 2 Si; N to 1 Si (×2)"}, "top": {"eV_against_the_top_on_the_structures_mesh": 0.0, "parting_C25–H28_Å": 1.69, "bonded": "Mo to 2 Si; C to 1 Si; H to 1 Si; N to 1 Si (×2)"}, "after": {"eV_against_the_top_on_the_structures_mesh": -1.28, "parting_C25–H28_Å": 3.15, "bonded": "Mo to 2 Si; C to 1 Si; H to 1 Si; N to 1 Si (×2)"}}, "at_the_top": {"bonds_to_the_slab_Å": {"Mo1–Si(l)": [3.09, 3.16], "C25–Si(l)": [2.4], "H28–Si(l)": [1.69], "N29–Si(l)": [1.77], "N34–Si(l)": [1.9]}, "own_bonds_Å": {"C2–C6": 1.54, "C6–C7": 1.54, "C6–C11": 1.54, "Mo1–N15": 1.76, "C6–N15": 1.45, "C16–C20": 1.53, "C20–C21": 1.53, "C20–C25": 1.53, "Mo1–N29": 1.95, "C20–N29": 1.49, "Mo1–N34": 2.2, "C30–N34": 1.49, "N34–C35": 1.5, "Mo1–N43": 1.95, "C39–N43": 1.46, "N43–C44": 1.45}, "bader_charge_e": -1.27, "bader_charges_e": {"Mo1": 1.92, "C2": 0.03, "C6": 0.39, "C7": 0.03, "C11": 0.03, "N15": -1.02, "C16": 0.02, "C20": 0.34, "C21": 0.03, "C25": -0.3, "N29": -1.48, "C30": 0.29, "N34": -1.32, "C35": 0.23, "C39": 0.32, "N43": -1.06, "C44": 0.32}, "work_function_eV": {"the_layer_alone": 4.7, "with_it": 3.4}, "moment_of_the_cell_μB": 0.82, "wavenumbers_cm-1": "1022i 47 52 56 61 65 69 72 82 88 101 115 122 134 157 166 175 185 193 213 214 219 221 241 252 255 264 268 272 277 284 287 291 312 318 328 351 368 375 422 452 458 484 502 507 521 549 565 583 704 789 790 858 862 894 897 903 907 928 932 937 962 981 990 1009 1009 1021 1032 1039 1066 1089 1090 1115 1120 1132 1138 1166 1184 1188 1192 1194 1196 1220 1228 1337 1339 1341 1354 1370 1372 1378 1386 1395 1400 1403 1414 1418 1421 1424 1426 1428 1429 1431 1433 1435 1439 1442 1443 1445 1447 1451 1464 2841 2856 2877 2888 2900 2912 2914 2930 2933 2943 2944 2949 2957 2965 2976 2990 2996 3001 3003 3004 3008 3011 3013 3019 3021 3025 3026 3028 3028", "structure_Å": "Mo1 0.00 0.00 5.01; C2 1.83 0.27 8.69; H3 1.77 1.36 8.63; H4 1.94 -0.03 9.74; H5 2.73 -0.05 8.15; C6 0.57 -0.38 8.08; C7 0.68 -1.91 8.12; H8 0.79 -2.26 9.15; H9 1.56 -2.25 7.55; H10 -0.22 -2.37 7.68; C11 -0.67 0.08 8.86; H12 -0.77 1.17 8.84; H13 -0.59 -0.25 9.91; H14 -1.58 -0.36 8.43; N15 0.44 0.07 6.71; C16 -0.33 3.38 6.26; H17 -0.09 2.63 7.03; H18 -0.68 4.30 6.75; H19 0.59 3.63 5.70; C20 -1.41 2.85 5.31; C21 -2.69 2.51 6.08; H22 -2.49 1.74 6.84; H23 -3.47 2.14 5.39; H24 -3.08 3.40 6.59; C25 -1.71 3.85 4.19; H26 -2.35 4.68 4.55; H27 -0.78 4.33 3.82; H28 -3.04 3.86 3.14; N29 -0.94 1.65 4.57; C30 2.89 -1.23 4.93; H31 2.44 -2.23 5.01; H32 3.87 -1.32 4.43; H33 3.04 -0.82 5.94; N34 2.00 -0.32 4.16; C35 2.56 1.07 4.20; H36 1.97 1.73 3.54; H37 2.53 1.45 5.23; H38 3.61 1.07 3.85; C39 -2.57 -1.40 5.49; H40 -3.31 -1.86 4.81; H41 -2.84 -0.35 5.64; H42 -2.63 -1.92 6.47; N43 -1.24 -1.51 4.91; C44 -0.87 -2.89 4.65; H45 0.13 -2.95 4.20; H46 -1.59 -3.34 3.93; H47 -0.89 -3.50 5.57; Si(l) -0.50 -0.21 1.97; Si(l) -1.30 1.90 2.85; Si(l) -4.14 4.49 2.02; Si(l) 1.73 -0.96 2.39"}}, "notes": ["Mo((CH3)3CN)2(N(CH3)2)2* is bound differently on the clean face (Mo to 1 Mo and 2 Si; N to 1 Si (×2)), so the two faces' values are of unlike states.", "Mo((CH3)3CN)2(N(CH3)2)2* is taken as it lands from the gas, with no full bond from its Mo to the slab. A form with one may be much lower, and may be the one in which it lands on another face."], "doubts": ["Some of these results are doubtful; see the notes after them."], "notes_on_the_results": {"doubts": ["Mo((CH3)3CN)2(N(CH3)2)2* moves distant atoms of the slab or the layer by up to 1.28 Å, so its energy may include a change of the face itself.", "The top moves distant atoms of the slab or the layer by up to 1.26 Å, so its energy may include a change of the face itself.", "The layer itself may not last. In rev-vdW-DF2 a structure of it in which a copy rose out of contact with the slab lay 0.45 eV lower, and was set aside."]}, "run_times": ["a search for a fragment's layers with the learned potential PET-MAD (151 atoms): 5,990 s on 16 vCPUs (AMD EPYC).", "anneals by molecular dynamics, and relaxations with a learned potential, and not DFT, 2 runs (138 to 140 atoms): 32 to 97 s each on one shared H100.", "relaxations with a learned potential, and not DFT, 2 runs (138 to 140 atoms): 2 s each on one shared H100.", "rev-vdW-DF2 relaxation of a slab in our DFT code, 12 runs (138 to 140 atoms): 125 to 1,508 s each on 16 vCPUs (AMD EPYC, Intel Xeon).", "rev-vdW-DF2 single point on a slab in our DFT code, with a search for lower electronic states, 4 runs (138 to 185 atoms): 55 to 429 s each on 16 vCPUs (AMD EPYC).", "a search for a fragment's poses with the learned potential PET-MAD (185 atoms): 4,360 s on 16 vCPUs (AMD EPYC).", "a search for a step's saddles with the learned potential PET-MAD (185 atoms): 4,203 s on 16 vCPUs (AMD EPYC).", "rev-vdW-DF2 search for a saddle and its ends in our DFT code, with the learned potential PET-MAD choosing the steps (185 atoms): 12,273 s on 16 vCPUs (Intel Xeon).", "r²SCAN+rVV10 single point on a slab in our DFT code, with a search for lower electronic states, 2 runs (138 to 185 atoms): 369 to 1,397 s each on 16 vCPUs (Intel Xeon).", "optB88-vdW single point on a slab in our DFT code, with a search for lower electronic states, 2 runs (138 to 185 atoms): 61 to 310 s each on 16 vCPUs (AMD EPYC, Intel Xeon).", "RPBE single point on a slab in our DFT code, with a search for lower electronic states, 2 runs (138 to 185 atoms): 93 to 220 s each on 16 vCPUs (AMD EPYC, Intel Xeon).", "rev-vdW-DF2 force constants of an adsorbate by finite differences in our DFT code, 8 runs (185 atoms): 1,818 to 6,329 s each on 16 vCPUs (AMD EPYC, Intel Xeon)."]}